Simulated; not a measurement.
{"formula": "ZnInGaO4", "crystal": "ordered InGaZnO4", "space_group": "R3m", "property": "how much a point defect lowers the lattice thermal conductivity", "of": {"defect": "Sc on In's site", "site": "3a (0, 0, 0.2153)", "charge": 0, "unpaired_electrons": 0, "guest's_distance_from_that_site_in_r²SCAN_Å": 0.02, "masses_amu": {"Sc": 45.0, "In": 114.8}, "1e20_per_cm3_as_percent_of_the_atoms": 0.12}, "series": ["Defects on In's site in ordered InGaZnO4, at a charge of 0, as scatterers of heat", "Sc on In's site in ordered InGaZnO4, at each charge, as a scatterer of heat", "Sc on In's site in different crystals, at a charge of 0, as a scatterer of heat"], "method": {"programs": "VASP 6.6.1 for the forces, phono3py 4.13 for three-phonon scattering and the Boltzmann equation, FourPhonon 1.3 for four-phonon scattering, and our own scripts for the sum over the three lowest branches, isotope scattering (by Tamura's formula), relaxations, force constants and T-matrix", "steps": ["The defect's spin and starting structure were taken from a separate search of ours in VASP, among several structures.", "It was relaxed in r²SCAN in supercells of 63 and 175 sites, and from r²SCAN's structure in HSE06 and in PBEsol in 63, each at that method's own lattice constants. Its distances and stretching constants are given for the large supercell in r²SCAN, and for the small one in the other two.", "In each of those, force constants were calculated for the guest and its first neighbours, and for any far-moved or spin-bearing atoms and their neighbours, by moves of ±0.02 Å, with symmetry used for equivalent atoms. In r²SCAN's small supercell that was done for the nearest 14 atoms, out to about the second neighbours, and every method takes the outer ones' part from there. HSE06 and PBEsol take the change from the small supercell to the large one from r²SCAN. Further out, to about 9 Å, the change in the force constants comes from the defect's strain and the pure crystal's third-order constants.", "Each phonon's rate of scattering is the T-matrix's, which holds to all orders for one defect in an endless crystal (after Mingo and others, 2010). It's averaged over the defect's orientations, multiplied by the concentration, and added to the phonon's other rates. A rate that is given for a frequency is a weighted mean over the phonons within about 12% of it, each scaled to it as the fourth power (or within about 20% and as the square, for the pure crystal's). So near a sharp resonance it can be far from the rate at that very frequency. Mass and bonds interfere, so their separate parts don't add up to the whole. A resonance here is a frequency at which one scattering channel's phase shift rises through an odd multiple of π/2, where that channel scatters as strongly as it can. It may be sharp or very broad, and is counted only if the shift goes on by at least 0.1π before it falls back. The shifts are found with the crystal's spectrum smoothed over about 0.2% of its highest frequency, so a resonance that needs a sharper feature of that spectrum, such as a flat band's edge, isn't counted. In 200 tests on coarser grids of frequencies and wavevectors, 96% gave the same result within 3%. In the others the lowest resonance moved by up to 60%, or was found on only one grid.", "The pure crystal was relaxed in each method, at 0 K and with no thermal expansion. HSE06's was relaxed in r²SCAN with the hybrid's change in the forces and stress added, as found in a supercell of 63 atoms.", "Its harmonic force constants come from moving each atom by ±0.02 Å, in r²SCAN in a supercell of 224 atoms. HSE06's and PBEsol's are those, plus the method's own difference from r²SCAN in 63 atoms. Each supercell has one k-point, away from Γ, and a cutoff of 420 eV. The dipoles' long-range part has VASP's Born charges in PBEsol, and the electronic permittivity in r²SCAN from our DFT code. It's multiplied by 1.07 in HSE06 and 0.89 in PBEsol, as fitted to their distant force constants.", "Its third- and fourth-order constants were fitted to the forces in small, randomly shaken supercells, in r²SCAN and in PBEsol. HSE06 has no fit of its own. It takes r²SCAN's, with the third order multiplied by 0.97, the ratio of the two methods' cubic forces in one shaken supercell.", "The conductivity is the lattice's alone, with three-phonon, four-phonon and natural isotope scattering, and is a mean over directions unless one is named. Relaxation times were summed over a mesh of 4,761 wavevectors, except in the three lowest branches, which our own script summed over 6,000 distinct ones that crowd towards Γ. There the three- and four-phonon rates are interpolated, with the three-phonon ones near Γ calculated on meshes two and four times as fine. For longer waves than were calculated, both are taken to fall as the square of the frequency. What the full solution of the Boltzmann equation adds to the relaxation times' result was taken from a mesh of 729 wavevectors, and the tunnelling between branches was added."], "known_error": "This method missed our pass mark against measurements at 300 K. For 11 impurities that give few free carriers, r²SCAN's added thermal resistivity is typically off by a factor of 1.6, either way, where the mark was 1.5. The worst three are off by 2.5 to 3, and the conductivity itself typically by 22%. Of 21 pairs of their samples that differ clearly, 15 are in the right order. A twelfth impurity gave no result. No oxide is in that check. The change in the force constants is cut off beyond the nearest atoms, in every method alike. Against r²SCAN's own forces for a frozen sound wave, on ten dopants, that put the bonds' part of the scattering off by about 10% in the middle of the acoustic band, and by a typical factor of 1.5 (2.7 at worst) at the lowest frequencies tested, either way. Against published calculations of 12 defects, r²SCAN's added resistivity is within 40% for nine. For three shallow dopants it's about two to four times smaller than theirs, which we haven't explained."}, "results": {"r²SCAN": {"mean_conductivity_at_300_K_W_per_m_K": {"pure": 24.6, "1e17 per cm³": 24.6, "1e18 per cm³": 24.6, "1e19 per cm³": 24.5, "1e20 per cm³": 23.4, "1e21 per cm³": 18.4}, "defects_per_cm3_that_lower_it_by": {"a tenth": 2.3e+20, "half": "over 1e21"}, "with_1e20_defects_per_cm3": {"fall_at_300_K_percent": 5.1, "added_thermal_resistivity_at_300_K_m_K_per_kW": 2.2, "conductivity_at_300_K_with_part_of_the_scattering_W_per_m_K": {"the change of mass alone": 23.4, "the change of the bonds alone": 24.4}, "other_conductivities_W_per_m_K": {"across c, at 300 K": {"pure": 27.8, "with_defects": 26.3}, "along c, at 300 K": {"pure": 18.2, "with_defects": 17.5}, "at 200 K": {"pure": 43.5, "with_defects": 40.0}, "at 400 K": {"pure": 17.2, "with_defects": 16.6}, "at 600 K": {"pure": 10.6, "with_defects": 10.4}, "with boundaries that limit free paths to 20 nm, at 300 K": {"pure": 5.76, "with_defects": 5.52}, "with boundaries that limit free paths to 100 nm, at 300 K": {"pure": 10.4, "with_defects": 9.76}, "with boundaries that limit free paths to 1000 nm, at 300 K": {"pure": 17.0, "with_defects": 15.9}}, "below_which_half_of_the_heat_is_carried_by_relaxation_times_at_300_K": {"frequency_THz": {"pure": 1.7}, "free_path_nm": {"pure": 180}}, "mean_scattering_rates_of_phonons_at_300_K_per_ns": {"0.5 THz": {"by_the_defects": 0.0061, "by_their_mass_alone": 0.0058, "by_their_bonds_alone": 0.0002, "in_the_pure_crystal": 1.8}, "1 THz": {"by_the_defects": 0.097, "by_their_mass_alone": 0.088, "by_their_bonds_alone": 0.0035, "in_the_pure_crystal": 8.0}, "1.5 THz": {"by_the_defects": 0.52, "by_their_mass_alone": 0.44, "by_their_bonds_alone": 0.025, "in_the_pure_crystal": 21}, "2 THz": {"by_the_defects": 1.2, "by_their_mass_alone": 0.96, "by_their_bonds_alone": 0.19, "in_the_pure_crystal": 37}, "3 THz": {"by_the_defects": 20, "by_their_mass_alone": 12, "by_their_bonds_alone": 12, "in_the_pure_crystal": 130}, "4 THz": {"by_the_defects": 15, "by_their_mass_alone": 17, "by_their_bonds_alone": 9.1, "in_the_pure_crystal": 170}}}, "lowest_resonance": {"frequency_THz": 3.1}, "the_guest's_neighbours": [{"to": "6 O", "distance_Å": 2.15, "stretching_constant_eV_per_Å2": 2.8}], "In's_neighbours_in_the_pure_crystal": [{"to": "6 O", "distance_Å": 2.19, "stretching_constant_eV_per_Å2": 4.3}], "principal_stiffnesses_against_moving_that_atom_alone_eV_per_Å2": {"Sc": [8.4, 15.8, 15.8], "In in the pure crystal": [10.3, 19.5, 19.5]}}, "HSE06": {"mean_conductivity_at_300_K_W_per_m_K": {"pure": 25.5, "1e17 per cm³": 25.5, "1e18 per cm³": 25.5, "1e19 per cm³": 25.3, "1e20 per cm³": 24.2, "1e21 per cm³": 19.0}, "defects_per_cm3_that_lower_it_by": {"a tenth": 2.4e+20, "half": "over 1e21"}, "with_1e20_defects_per_cm3": {"fall_at_300_K_percent": 5.0, "added_thermal_resistivity_at_300_K_m_K_per_kW": 2.1, "conductivity_at_300_K_with_part_of_the_scattering_W_per_m_K": {"the change of mass alone": 24.2, "the change of the bonds alone": 25.2}, "other_conductivities_W_per_m_K": {"across c, at 300 K": {"pure": 28.7, "with_defects": 27.1}, "along c, at 300 K": {"pure": 19.1, "with_defects": 18.4}, "at 200 K": {"pure": 44.8, "with_defects": 41.2}, "at 400 K": {"pure": 17.8, "with_defects": 17.1}, "at 600 K": {"pure": 11.0, "with_defects": 10.8}, "with boundaries that limit free paths to 20 nm, at 300 K": {"pure": 5.88, "with_defects": 5.63}, "with boundaries that limit free paths to 100 nm, at 300 K": {"pure": 10.7, "with_defects": 10.0}, "with boundaries that limit free paths to 1000 nm, at 300 K": {"pure": 17.4, "with_defects": 16.3}}, "below_which_half_of_the_heat_is_carried_by_relaxation_times_at_300_K": {"frequency_THz": {"pure": 1.7}, "free_path_nm": {"pure": 180}}, "mean_scattering_rates_of_phonons_at_300_K_per_ns": {"0.5 THz": {"by_the_defects": 0.0058, "by_their_mass_alone": 0.0055, "by_their_bonds_alone": 0.00021, "in_the_pure_crystal": 1.7}, "1 THz": {"by_the_defects": 0.092, "by_their_mass_alone": 0.083, "by_their_bonds_alone": 0.0033, "in_the_pure_crystal": 8.2}, "1.5 THz": {"by_the_defects": 0.5, "by_their_mass_alone": 0.43, "by_their_bonds_alone": 0.02, "in_the_pure_crystal": 20}, "2 THz": {"by_the_defects": 1.2, "by_their_mass_alone": 0.98, "by_their_bonds_alone": 0.09, "in_the_pure_crystal": 35}, "3 THz": {"by_their_mass_alone": 11, "by_their_bonds_alone": 14, "in_the_pure_crystal": 120}, "4 THz": {"by_the_defects": 14, "by_their_mass_alone": 17, "by_their_bonds_alone": 8.6, "in_the_pure_crystal": 170}}}, "lowest_resonance": {"frequency_THz": 3.3}, "the_guest's_neighbours": [{"to": "6 O", "distance_Å": 2.15, "stretching_constant_eV_per_Å2": 2.4}], "In's_neighbours_in_the_pure_crystal": [{"to": "6 O", "distance_Å": 2.19, "stretching_constant_eV_per_Å2": 4.1}], "principal_stiffnesses_against_moving_that_atom_alone_eV_per_Å2": {"Sc": [8.7, 15.8, 15.8], "In in the pure crystal": [10.3, 19.5, 19.5]}}, "PBEsol": {"mean_conductivity_at_300_K_W_per_m_K": {"pure": 23.3, "1e17 per cm³": 23.3, "1e18 per cm³": 23.3, "1e19 per cm³": 23.2, "1e20 per cm³": 22.1, "1e21 per cm³": 17.4}, "defects_per_cm3_that_lower_it_by": {"a tenth": 2.3e+20, "half": "over 1e21"}, "with_1e20_defects_per_cm3": {"fall_at_300_K_percent": 5.2, "added_thermal_resistivity_at_300_K_m_K_per_kW": 2.4, "conductivity_at_300_K_with_part_of_the_scattering_W_per_m_K": {"the change of mass alone": 22.2, "the change of the bonds alone": 22.9}, "other_conductivities_W_per_m_K": {"across c, at 300 K": {"pure": 26.2, "with_defects": 24.7}, "along c, at 300 K": {"pure": 17.5, "with_defects": 16.8}, "at 200 K": {"pure": 41.0, "with_defects": 37.6}, "at 400 K": {"pure": 16.3, "with_defects": 15.7}, "at 600 K": {"pure": 10.2, "with_defects": 9.94}, "with boundaries that limit free paths to 20 nm, at 300 K": {"pure": 5.48, "with_defects": 5.25}, "with boundaries that limit free paths to 100 nm, at 300 K": {"pure": 9.81, "with_defects": 9.22}, "with boundaries that limit free paths to 1000 nm, at 300 K": {"pure": 16.0, "with_defects": 15.0}}, "below_which_half_of_the_heat_is_carried_by_relaxation_times_at_300_K": {"frequency_THz": {"pure": 1.6}, "free_path_nm": {"pure": 190}}, "mean_scattering_rates_of_phonons_at_300_K_per_ns": {"0.5 THz": {"by_the_defects": 0.0067, "by_their_mass_alone": 0.0063, "by_their_bonds_alone": 0.00025, "in_the_pure_crystal": 1.9}, "1 THz": {"by_the_defects": 0.11, "by_their_mass_alone": 0.096, "by_their_bonds_alone": 0.0047, "in_the_pure_crystal": 8.4}, "1.5 THz": {"by_the_defects": 0.58, "by_their_mass_alone": 0.48, "by_their_bonds_alone": 0.037, "in_the_pure_crystal": 22}, "2 THz": {"by_the_defects": 1.4, "by_their_mass_alone": 1.1, "by_their_bonds_alone": 8.3, "in_the_pure_crystal": 40}, "3 THz": {"by_their_mass_alone": 11, "by_their_bonds_alone": 7.7, "in_the_pure_crystal": 120}, "4 THz": {"by_the_defects": 17, "by_their_mass_alone": 20, "by_their_bonds_alone": 13, "in_the_pure_crystal": 190}}}, "lowest_resonance": {"frequency_THz": 2.9}, "the_guest's_neighbours": [{"to": "5 O", "distance_Å": 2.14, "stretching_constant_eV_per_Å2": 2.5}, {"to": "1 O", "distance_Å": 2.15, "stretching_constant_eV_per_Å2": 2.4}], "In's_neighbours_in_the_pure_crystal": [{"to": "6 O", "distance_Å": 2.19, "stretching_constant_eV_per_Å2": 4.1}], "principal_stiffnesses_against_moving_that_atom_alone_eV_per_Å2": {"Sc": [7.6, 14.4, 14.4], "In in the pure crystal": [9.7, 18.4, 18.4]}}}, "structure": {"host": {"cell_in_Å": {"r²SCAN": {"a": 3.317, "c": 25.809}, "HSE06": {"a": 3.313, "c": 25.837}, "PBEsol": {"a": 3.317, "c": 25.791}}, "sites_in_r²SCAN": [["Zn", "3a", 0.0, 0.0, -0.0004], ["In", "3a", 0.0, 0.0, 0.2153], ["Ga", "3a", 0.0, 0.0, 0.4313], ["O", "3a", 0.0, 0.0, 0.0973], ["O", "3a", 0.0, 0.0, 0.3548], ["O", "3a", 0.0, 0.0, 0.507], ["O", "3a", 0.0, 0.0, 0.9232]], "starting_structure": "a calculated one from the Materials Project"}, "the_guest's_place_in_r²SCAN_as_fractions_of_the_cell": [0.0, 0.0, 0.215], "nearby_atoms_in_r²SCAN_in_Å_from_the_guest_with_x_along_a_and_y_in_the_plane_of_a_and_b": [["Sc", 0.0, 0.0, 0.0], ["O", -1.61, 0.93, 1.06], ["O", 0.0, -1.86, 1.06], ["O", 1.61, 0.93, 1.06], ["O", -1.63, -0.94, -1.06], ["O", 0.0, 1.88, -1.06], ["O", 1.63, -0.94, -1.06], ["O", 0.0, 0.0, -3.03], ["In", 1.65, -2.86, 0.01], ["In", 1.65, 2.86, 0.01], ["In", -1.65, 2.86, 0.01], ["In", 3.31, 0.0, 0.01], ["In", -3.31, 0.0, 0.02], ["In", -1.65, -2.86, 0.02]]}, "notes": {"on all the methods": ["These values are for this defect alone, spread at random, with no clusters or precipitates. The higher concentrations may be far more than the crystal can dissolve.", "Spin–orbit coupling is left out.", "In r²SCAN, the added resistivity at 1e20 per cm³ changes by 0.11% without the finest mesh of wavevectors, by relaxation times, and by 2.2% if the second neighbours' own force constants come from the strain alone.", "The real material's atoms are disordered, which scatters phonons strongly. This ordered model conducts much better, so a defect lowers its conductivity by a larger share.", "The pure crystal's own force constants and scattering rates were calculated once beforehand, in 1,491 core-hours, which the runs below leave out."]}, "run_times": ["r²SCAN relaxation in VASP (63 atoms): 782 s on 16 vCPUs (Intel Xeon).", "r²SCAN force constants in VASP (63 atoms): 3,195 s on 16 vCPUs (Intel Xeon).", "the change in the force constants, and the supercell's stability, 4 runs: 1 to 2 s each on 4 vCPUs (AMD EPYC).", "r²SCAN relaxation in VASP (175 atoms): 1,615 s on 32 vCPUs (AMD EPYC).", "r²SCAN force constants in VASP, 3 runs (175 atoms): 2,534 to 5,654 s each on 32 vCPUs (AMD EPYC).", "the T-matrix, and the Boltzmann equation in phono3py, 3 runs: 305 to 409 s each on 16 vCPUs (AMD EPYC, Intel Xeon).", "the scattering's phase shifts, for any resonances, 3 runs: 77 to 91 s each on 16 vCPUs (AMD EPYC, Intel Xeon).", "HSE06 relaxation in VASP (63 atoms): 1,015 s on 16 vCPUs (AMD EPYC).", "HSE06 force constants in VASP, 3 runs (63 atoms): 2,117 to 2,178 s each on 16 vCPUs (AMD EPYC).", "PBEsol relaxation in VASP (63 atoms): 348 s on 16 vCPUs (AMD EPYC).", "PBEsol force constants in VASP (63 atoms): 907 s on 16 vCPUs (AMD EPYC)."]}